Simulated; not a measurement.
{"formula": "YScIr", "space_group": "C2/m", "property": "Bader charges", "method": {"name": "r²SCAN, with Bader's analysis of the density", "program": "our DFT code", "known_error": "In our tests on over 100 crystals, our DFT code's and VASP's mean charges of an element differed by 0.01 e in the median, and by about 0.3 e at most, in perchlorates, where our DFT code's match a calculation with all the electrons."}, "notes": ["A Bader charge is not an oxidation state: in a salt it's usually smaller, and in an alloy it also counts how the atoms share the space.", "Our own script averages the atoms' charges, and gives any maximum of the density on a bond between two like atoms of a non-metal or metalloid to those atoms.", "Electrons between the atoms, as in an electride, count as an atom's unless the density has a maximum there.", "The values leave out spin–orbit coupling."], "caution": "The crystal's structure or ground state is in some doubt; see the notes after the results.", "values": {"mean_charges_e": {"Y": 1.56, "Sc": 1.42, "Ir": -2.97}, "mean_basin_volumes_Å3": {"Y": 18.0, "Sc": 11.6, "Ir": 38.4}}, "structure": {"cell": {"a": 6.252, "b": 6.078, "c": 7.177, "beta": 95.13}, "sites": [["Y", "4i", 0.235, 0, 0.3674], ["Sc", "4g", 0, 0.2551, 0], ["Ir", "4i", 0.2129, 0, 0.7732]], "relaxed_in": "r²SCAN", "starting_structure": "a calculated one from the Alexandria database"}, "ground_state": {"method": "r²SCAN", "program": "our DFT code", "energy_above_hull_meV_per_atom": 82, "magnetic_order": "none"}, "notes_on_the_results": {"notes": ["The remaining notes are on the crystal's structure and ground state.", "The crystal lies 82 meV per atom above another structure of this formula, one built by analogy with a form of CeIrAl, in space group Pnma."]}, "run_times": {"this_property": ["Our DFT code, r²SCAN single point with Bader charges (6 atoms, 640 k-points): 31 s on 4 vCPUs (Intel Xeon)."]}}